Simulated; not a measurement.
{"formula": "SrCaAl2Si2N6", "space_group": "P1", "property": "refractive index and optical absorption", "method": {"name": "r²SCAN by independent particles, moved to HSE06's gap, without excitons, local fields, phonons or spin–orbit coupling", "program": "dft", "known_error": "In our tests on 54 crystals with direct gaps over 1.2 eV, it missed the refractive index measured below the gap by 3% on average, while Abbe numbers were about a quarter too high, and absorption near the edge was often only half the measured."}, "notes": ["The remaining notes are on the crystal's structure and ground state.", "The gap in r²SCAN is typically 20 to 30% too narrow, by our tests."], "values": {"refractive_index_at_long_wavelengths": 2.05, "electronic_permittivity": 4.22, "refractive_index_at_589_nm": 2.1, "refractive_index_at_589_nm_by_polarisation": {"at 56° from b": 2.07, "at 3° from a": 2.09, "at 26° from c": 2.13}, "birefringence_at_long_wavelengths": 0.045, "birefringence_at_589_nm": 0.052, "abbe_number": 35, "onset_of_direct_absorption_at_1_per_μm_eV": 5.12, "onset_above_band_gap_eV": 0.48, "onset_of_direct_absorption_at_10_per_μm_eV": 5.51, "direct_absorption_at_589_nm_per_μm": 0, "efficiency_of_an_ideal_solar_cell_0.5_μm_thick_by_direct_absorption_percent": 0.0}, "structure": {"cell": {"a": 5.109, "b": 5.681, "c": 5.717, "alpha": 119.87, "beta": 90.1, "gamma": 90.16}, "sites": [["Sr", "1a", 0, 0, 0], ["Ca", "1a", 0.4976, 0.6258, 0.6131], ["Al", "1a", 0.0228, 0.3047, 0.6474], ["Al", "1a", 0.525, 0.3474, 0.9887], ["Si", "1a", 0.0177, 0.6563, 0.2974], ["Si", "1a", 0.5205, 0.994, 0.3427], ["N", "1a", 0.3559, 0.683, 0.2365], ["N", "1a", 0.3806, 0.23, 0.6487], ["N", "1a", 0.4995, 0.084, 0.0949], ["N", "1a", 0.8534, 0.9676, 0.419], ["N", "1a", 0.8781, 0.4379, 0.9872], ["N", "1a", 0.991, 0.5526, 0.5306]], "relaxed_in": "r²SCAN", "starting_structure": "a calculated one from the Materials Project"}, "ground_state": {"method": "r²SCAN", "program": "dft", "energy_above_hull_meV_per_atom": 12, "magnetic_order": "none"}, "notes_on_the_results": {"notes": ["Every transition is moved up by 0.86 eV, which makes the least direct gap 4.63 eV, as in HSE06. That is also its band gap.", "The transition across r²SCAN's least direct gap, at Γ, is weak: its Kane energy 2|p|²/m is 0.13 eV, as a mean over polarisations. The first transition at that point whose mean Kane energy is 1 eV or more lies 0.94 eV higher.", "Direct absorption that is under 1 per μm, but can still matter in a thick piece, begins at the least direct gap of 4.63 eV.", "Some polarisation reaches 1 per μm at 4.92 eV, and at 5.30 eV all of them do, a spread of 0.38 eV. The first polarisation lies nearly perpendicular to the ab plane and the last at 40° from b, 44° apart.", "Up to 12 eV, the mean ε₂, smoothed, has a peak of 5.8 at 8.0 eV.", "The onsets share the error of HSE06's gap. In our tests on crystals other than halides to which it gave 4 to 6 eV, HSE06 missed 14 measured band gaps by 0.4 eV on average, nearly always too narrow, and 28 edges of absorption by as much, either way."]}, "run_times": {"this_property": ["HSE06 single point with band energies (12 atoms, 48 k-points, bands at 2 k-points): 15 s on 16 vCPUs (AMD EPYC).", "r²SCAN single point with independent-particle optics, 2 runs (12 atoms, 120 k-points): 14 s (1 k-point for the optics, 31 empty bands) and 2.9 min (44 empty bands) on 4 vCPUs (AMD EPYC).", "Together these used 17 vCPU-minutes."]}}